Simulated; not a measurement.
{"title": "Selective deposition: Ru(tmm)(CO)₃ [tricarbonyl(trimethylenemethane)ruthenium] on a layer of the inhibitor MeSO₃H [methanesulfonic acid] on amorphous Si₃N₄ with 4.3 NH₂ and 4.3 NH per nm²", "layer": {"each_molecule_binds_by": "MeSO₃H + NH₂* → CH₃SO₃* + NH₃", "molecules_in_the_full_cell": 4, "molecules_per_nm2": 3.4, "note": "The layer is taken as given here, whether or not it would form and last at a process's temperature."}, "notation": "A star marks what is bound to the surface, and an inhibitor's group is written as its formula in square brackets.", "series": [{"series": "Selective deposition: Ru(tmm)(CO)₃ [tricarbonyl(trimethylenemethane)ruthenium] on a layer of MeSO₃H [methanesulfonic acid] on each surface", "what_changes": "the surface"}, {"series": "Selective deposition: each precursor on a layer of MeSO₃H [methanesulfonic acid] on amorphous Si₃N₄ with 4.3 NH₂ and 4.3 NH per nm²", "what_changes": "the precursor"}, {"series": "Selective deposition: Ru(tmm)(CO)₃ [tricarbonyl(trimethylenemethane)ruthenium] on a layer of each inhibitor on amorphous Si₃N₄ with 4.3 NH₂ and 4.3 NH per nm²", "what_changes": "the inhibitor"}], "method": {"slab": "The slab was cut from a glass that learned NEP potentials quenched from the melt, and that r²SCAN+rVV10 relaxed to zero stress. Its lower part is held, and the cut bonds there are capped with H. The learned PET-MAD-S 1.6 annealed both the glass and the slab's top, and r²SCAN+rVV10 then chose among several forms. Learned potentials proposed the layer's packing. For this record DFT relaxed all but the 39 held atoms of the slab's 125 (Si₃₁C₄H₃₂N₄₂S₄O₁₂), in a periodic cell of 10.73 by 10.87 Å at 87° (1.16 nm²) that is 27.5 Å high. Those atoms and that height are the full layer's.", "dft": "Plane-wave PAW DFT, with a cutoff of 540 eV (around which the plane waves fade out), the Γ point alone, Gaussian smearing of 0.01 eV and a dipole correction. Each gas is one molecule in a box, at the same cutoff. Structures were converged on r²SCAN+rVV10's own forces, to 0.05 eV/Å, or at worst 0.1, unless a doubt says otherwise, by our optimiser, in which a learned potential only chooses the next point. Each energy is then a single point with a search for lower electronic states, magnetic ones included. The values in HSE06-D3(BJ), optB88-vdW, rev-vdW-DF2 and ωB97M-V are such single points on r²SCAN+rVV10's structures, and not those methods' own minima or saddles.", "search": "The structures were proposed by the potential PET-MAD (PET-MAD-S 1.6, learned from r²SCAN without spin), with D3(BJ) added. For binding, the whole precursor was dropped on the layer from up to 32 starts, and the lowest were briefly annealed with the layer. A reaction's own start counts as bound too, unless the potential's way in to it has a hump that would hinder it. A lower start behind such a hump is noted, or listed as a reaction if it binds by over 1.8 eV. Each search's energies count from the lowest, in DFT, of a few forms of the layer alone, among them any lower one that it had itself made. These reactions were searched, unless a note says otherwise: the sort that is fastest on the clean face and up to two others, at the roomiest places that the layer leaves, and the likeliest of a few sorts of attack on the inhibitor. For each, the precursor was lowered into the layer from up to 32 starts, held with its bonds half made, and annealed. The lowest structures were climbed to saddles, or scanned along those bonds. Where the top was low, the precursor was also drawn back out by stages, to look for a higher point on its way in. DFT then converged the best path's top and its products, but didn't follow the path between them. A saddle has a negative curvature in DFT along the reacting bonds, and may have soft unstable motions besides. Where none was reached, the top is a structure that springs held, without the springs' energy, which can lie above or below the true saddle. Where the way in has a top too, the values are for the one whose free energy at 500 K is estimated to be higher, and each rate takes whichever is higher by its own method and temperature. A second learned potential also annealed some of the best structures, and its structure is used where DFT found that clearly lower. A lower pose or path, or another reaction altogether, may exist.", "warnings": "The optimiser's points go through the program's interface for dynamics, which can warn of a trajectory's energy whenever the search jumps to an unrelated structure. A real change of electronic state at a given structure shows against its single point, and is then listed as a doubt.", "states": "All of these are r²SCAN+rVV10's, unless a key names another method. An atom's number is its place in the cell, and a bonded neighbour is any atom within about 1.3 times the sum of the covalent radii, which at a saddle can be a mere contact. Energies count from the surface before the step, with any arriving gas far away. A slab's gap and edges are those of the whole thin slab at its k-points, surface states and underside included, so they aren't the material's own. The dipole is the whole cell's, and is positive where its positive end is on top. The room above a site is the mean distance to the inhibitors' nearest heavy atom from points 1.5, 3 and 4.5 Å above it, each counted up to 6 Å. Positions are those of the precursor and the atoms that hold it, with the vacuum along +z.", "rates": "Rates are by transition-state theory, from each named method's energies on r²SCAN+rVV10's structures, with a value for each temperature. The spread is the range of the methods' logarithms. rev-vdW-DF2 and optB88-vdW are close kin, so their agreement shows little. Gases are ideal, with their translation, rigid rotation, symmetry number and spin. Estimated vibrations come from a rule of ours, which turns a gas's rigid motions into soft vibrations and is fitted to calculated ones, so their prefactors are only typical ones. On 919 calculated states, most of them outside that fit, it misses the free energy's thermal part by 12% on average (about 13-fold in a rate at 280 °C), and by far more with bulky ligands, so it's shifted to match a like calculated state where there is one. For a bulky precursor that is bonded or reacting on an insulator's layer, that shift instead comes from fits of ours to how tightly its structure is held, made on about 4,000 calculated states. With each face left out in turn, they miss those states' thermal part by 5% on average (about threefold in a rate at 250 °C). They're less sure in the most crowded states, and at a top that is no saddle. Every site is taken to cover 0.2 nm², to match the calculated one, to ignore its neighbours and to trap each molecule that strikes it while it's empty. Desorption follows from that by detailed balance. “At once” marks a constant over kT/h, about 10¹³ s⁻¹, where this theory fails and no spread is given. A reaction's rate is how fast an unreacted site is converted for good, if that were its only reaction. A product can fall back until its by-product leaves, or until a further step uses it up, which is assumed to take a second. Only the time that a site spends unreacted is counted, so a rate can exceed that step's. The rate includes the wait for a molecule, so it can't exceed the collisions, and methods that all reach that limit may still differ on the barrier. Tunnelling, other conformers and a weakly bound molecule's free gliding are left out, so the spread isn't the whole error. These are single steps on an ideal face, and not rates of growth."}, "known_errors": ["This method's transition states missed our check against measurements: r²SCAN+rVV10 put 18 of 19, mostly of small molecules on silicon and metals, lower against the gas than experiments do, and was off by 0.38 eV on average (76% of their mean size, or 3.7 decades in a rate at 250 °C), and rev-vdW-DF2 by 0.30 eV (59%). A second check judged r²SCAN+rVV10's mean errors by pass marks that we fixed beforehand. Its measurements are mostly of small molecules, and its desorptions mostly of weakly bound ones, near 200 K. The 55 free-energy barriers to desorption from metals were 22% off, mostly too high, which passes, but is no better than guessing one value for all (rev-vdW-DF2 was 30% off, mostly too low, and misses). Without Au and Ag r²SCAN+rVV10's error is 32%, which would miss. The 31 on bare oxides and graphite were 18% off, which passes (rev-vdW-DF2 was 29% off, and misses). The 20 prefactors of desorption were 1.5 decades off, mostly too high, which only just passes, but is no better than guessing one value for all. The 16 free-energy barriers to a first reaction on metals were 26% off, mostly too low, which misses (rev-vdW-DF2 was 26% off, mostly too low, and misses). The 14 free-energy barriers to a layer's decomposition on metals were 51% off, mostly too high, which misses, and is no better than guessing one value for all (rev-vdW-DF2 was 50% off, and misses). The worst was four times too high, in a perfect layer that left its fragments no free site, and 3 more layers gave no value. The 10 chances that a precursor reacts at a collision were 4.2 decades off, too high in 8, which misses, and is no better than guessing one value for all (rev-vdW-DF2 was 4.0 decades off, too high in 8, and misses). About half of those references are our estimates from the dose that saturates a face, whereas the calculation is for its best site. The 12 chances that H₂ or CH₄ reacts at a collision with a metal were 1.6 decades off, too high in 12, which passes (rev-vdW-DF2 was 1.0 decades off, too high in 10, and passes). The 43 full layers' densities were 27% off, which misses. On metals the outcome was right for 42 of 43 molecules that react on heating, and 18 of 27 that leave whole, which misses. Another 5 of its slowest cases hadn't ended. No rate was checked for a precursor of Mo, Ru or Hf, on a native oxide, or for any precursor on a layer.", "The layer is one packing in a small periodic cell, on an ideal slab, and a missing molecule repeats in every cell. A real layer has a range of gaps, and boundaries and dirt, and can spread aside to make room. A co-reactant can also change it, as by hydrolysing a silane's remaining ligands. So these numbers don't say whether a real film grows. No barrier in a layer has been checked against a measurement.", "Forty cases on layers were searched again, from another seed and with twice the effort. In r²SCAN+rVV10, 76 bound states moved by 0.06 eV on average (5% of the binding), and three were lower by 0.2 to 0.9 eV. 126 reactions' tops moved by 0.15 eV (13% of their mean distance from the gas's level): 12 were lower by 0.2 to 1.3 eV, and 14 higher by 0.2 to 1.0. So the fastest rate at 250 °C moved over a hundredfold on 17 of 75 faces. Both searches share their potentials and their rules for sites, and can miss the same path.", "Outside the rates, energies are electronic ones, extrapolated to no smearing, with no zero-point, thermal or entropy terms and no spin–orbit coupling. They hold for this slab and coverage, and the slab's size wasn't varied for this case.", "These are calculated steps on ideal slabs, and no forecast of whether or where a film grows, even where the methods agree. A rule that we built on such steps called 22 of 50 published cases of selective deposition rightly (44%), where always saying “no selectivity” gets 25.", "The Si₃N₄ slab isn't in its lowest form. The values here count from the slab as it was prepared, unless they say otherwise."], "doubts": ["This is one patch of 1.2 nm² of one glass, whose sites differ from each other and from other patches'. Its top has tetrahedra that share an edge, which may be unusually reactive."], "on_the_full_layer": {"the_layer_alone": {"room_above_the_roomiest_site_Å": 2.6, "gap_eV": {"r²SCAN+rVV10": 4.03, "HSE06-D3(BJ)": 4.95}, "band_edges_from_the_vacuum_eV": {"r²SCAN+rVV10": {"highest_filled": -5.67, "lowest_empty": -1.65}, "HSE06-D3(BJ)": {"highest_filled": -6.32, "lowest_empty": -1.37}}, "dipole_e_Å": -0.26}, "binding": {"value": {"quantity": "adsorption energy of the whole precursor, which is negative where it binds", "eV": {"r²SCAN+rVV10": -0.68, "HSE06-D3(BJ)": -0.68, "optB88-vdW": -0.81, "rev-vdW-DF2": -0.54, "ωB97M-V": -0.74}, "agreement": "The slab's 5 methods with dispersion agree on the sign, and span 0.27 eV, or 40% of r²SCAN+rVV10's value."}, "held_by": "hydrogen bonding of its O to the face's H", "shortest_distances_Å": {"its O to the face's H": 2.23}, "height_of_its_Ru_above_the_undisturbed_layer's_highest_heavy_atom_Å": 1.8, "bader_charge_of_the_bound_molecule_e": 0.0}, "reactions": [{"sort": "loss of its CO to the gas", "equation": "Ru(tmm)(CO)₃ → Ru(tmm)(CO)₂* + CO"}, {"sort": "addition of the face's N–H to its tmm ligand and its Ru", "equation": "N–H* + Ru(tmm)(CO)₃ → N–Ru(CO)₃(tmm·H)*"}, {"sort": "an attack at a lone pair of the inhibitor's O", "equation": "[CH₃O₃S]* + Ru(tmm)(CO)₃ → [CH₃O₃S]Ru(tmm)(CO)₂* + CO", "outcome": "DFT converged a saddle. On the way in between the inhibitors, the potential found no hump that lay above both its own top of the reaction and a level 1.1 eV under the gas.", "doubts": ["Some of these results are doubtful; see the notes after them."], "values": [{"quantity": "energy of the saddle, from the layer and the gas apart", "eV": {"r²SCAN+rVV10": 1.3, "HSE06-D3(BJ)": 1.28, "optB88-vdW": 1.08, "rev-vdW-DF2": 1.36, "ωB97M-V": 1.11}, "agreement": "The slab's 5 methods with dispersion agree on the sign, and span 0.28 eV, or 22% of r²SCAN+rVV10's value."}, {"quantity": "barrier, from the bound precursor to the saddle", "eV": {"r²SCAN+rVV10": 1.98, "HSE06-D3(BJ)": 1.96, "optB88-vdW": 1.89, "rev-vdW-DF2": 1.9, "ωB97M-V": 1.85}, "agreement": "The slab's 5 methods with dispersion span 0.13 eV, or 7% of r²SCAN+rVV10's value."}, {"quantity": "reaction energy with all the products on the surface, from the layer and the gas apart", "eV": {"r²SCAN+rVV10": 0.97, "HSE06-D3(BJ)": 0.92, "optB88-vdW": 0.79, "rev-vdW-DF2": 1.06, "ωB97M-V": 0.68}, "agreement": "The slab's 5 methods with dispersion agree on the sign, and span 0.38 eV, or 39% of r²SCAN+rVV10's value."}, {"quantity": "reaction energy with its last product in the gas, from the layer and the gas apart", "eV": {"r²SCAN+rVV10": 1.14, "HSE06-D3(BJ)": 1.08, "optB88-vdW": 0.97, "rev-vdW-DF2": 1.19, "ωB97M-V": 0.83}, "agreement": "The slab's 5 methods with dispersion agree on the sign, and span 0.36 eV, or 32% of r²SCAN+rVV10's value."}], "states": [{"state": "the reaction's top", "energy_eV": 1.3, "lengths_Å": {"Ru126–O106": 2.64, "Ru126–C137": 2.81}, "height_of_its_Ru_above_the_undisturbed_layer's_highest_heavy_atom_Å": 2.4, "bonded_neighbours_Å": {"O106": "S103 1.44", "Ru126": "C141 1.88, C139 1.88, C128 2.07, C130 2.13, C129 2.27, C127 2.28", "C137": "O138 1.13"}, "bader_charges_e": {"O106": -1.4, "Ru126": 0.89, "C137": 1.16}, "gap_eV": {"r²SCAN+rVV10": 3.06, "HSE06-D3(BJ)": 3.98}, "dipole_e_Å": -0.52}, {"state": "the products on the surface", "energy_eV": 0.97, "lengths_Å": {"Ru126–O106": 2.27, "Ru126–C137": 5.3}, "height_of_its_Ru_above_the_undisturbed_layer's_highest_heavy_atom_Å": 2.1, "bonded_neighbours_Å": {"O106": "S103 1.45, Ru126 2.27", "C137": "O138 1.13"}, "bader_charges_e": {"O106": -1.39, "Ru126": 0.91, "C137": 1.21}, "gap_eV": {"r²SCAN+rVV10": 3.7, "HSE06-D3(BJ)": 4.52}, "dipole_e_Å": -0.66}, {"state": "the surface without what leaves", "energy_eV": 1.14, "lengths_Å": {"Ru126–O106": 2.28}, "height_of_its_Ru_above_the_undisturbed_layer's_highest_heavy_atom_Å": 2.0, "bonded_neighbours_Å": {"O106": "S103 1.45, Ru126 2.28"}, "bader_charges_e": {"O106": -1.39, "Ru126": 0.91}, "gap_eV": {"r²SCAN+rVV10": 3.71, "HSE06-D3(BJ)": 4.53}, "dipole_e_Å": -0.66}], "positions_Å": {"the reaction's top": "S103 -0.04 1.27 15.88; O106 -0.36 2.42 16.68; Ru126 -0.49 3.08 19.23; C127 -2.42 4.26 19.52; C128 -1.20 4.99 19.58; C129 -0.48 5.18 18.37; C130 -0.37 4.61 20.70; H131 -2.94 4.02 20.44; H132 -3.02 4.33 18.62; H133 0.48 5.67 18.41; H134 -1.03 5.26 17.44; H135 0.61 5.06 20.79; H136 -0.85 4.36 21.64; C137 -2.64 1.52 18.33; O138 -3.56 1.11 18.85; C139 -0.75 1.69 20.48; O140 -0.88 0.95 21.35; C141 1.36 2.79 19.08; O142 2.51 2.71 19.04"}, "notes_on_the_results": {"doubts": ["Its saddle wasn't followed down to the reactants and the products."]}}], "not_searched": ["The clean face's reaction Ru(tmm)(CO)₃ → RuC₇H₆O₃(NH₂)*, with what it took from the face in brackets wasn't searched here."], "rates": {"celsius": [150, 250, 350], "gas_pressure_Pa": 10, "log10_collisions_with_a_site_per_second": [4.2, 4.2, 4.1], "the_whole_molecule": {"vibrations": "estimated", "entropy_of_adsorption_J_per_mol_K_at_250_C_and_1_bar": -184, "desorption": {"log10_prefactor_per_second_at_250_C": 17.6, "arrhenius_activation_energy_eV_at_250_C": {"r²SCAN+rVV10": 0.56, "optB88-vdW": 0.7, "HSE06-D3(BJ)": 0.57, "ωB97M-V": 0.63}, "log10_rate_constant_per_second": {"r²SCAN+rVV10": [10.8, 12.1, 13.0], "rev-vdW-DF2": [12.4, "at once", "at once"], "optB88-vdW": [9.2, 10.9, 11.9], "HSE06-D3(BJ)": [10.8, 12.1, 13.0], "ωB97M-V": [10.0, 11.5, 12.4], "spread": [3.2, null, null]}}, "log10_share_of_sites_taken_if_it_did_not_react": {"r²SCAN+rVV10": [-6.6, -7.9, -8.8], "rev-vdW-DF2": [-8.2, -9.2, -9.9], "optB88-vdW": [-5.0, -6.7, -7.8], "HSE06-D3(BJ)": [-6.6, -7.9, -8.8], "ωB97M-V": [-5.8, -7.3, -8.3], "spread": [3.2, 2.5, 2.1]}}, "reactions": [{"equation": "Ru(tmm)(CO)₃ → Ru(tmm)(CO)₂* + CO"}, {"equation": "N–H* + Ru(tmm)(CO)₃ → N–Ru(CO)₃(tmm·H)*"}, {"equation": "[CH₃O₃S]* + Ru(tmm)(CO)₃ → [CH₃O₃S]Ru(tmm)(CO)₂* + CO, where the inhibitor's group is in square brackets", "vibrations": "estimated", "over_its_transition_state_from_the_bound_molecule": {"log10_prefactor_per_second_at_250_C": 13.6, "arrhenius_activation_energy_eV_at_250_C": {"r²SCAN+rVV10": 1.95, "rev-vdW-DF2": 1.87, "optB88-vdW": 1.86, "HSE06-D3(BJ)": 1.93, "ωB97M-V": 1.82}, "log10_rate_constant_per_second": {"r²SCAN+rVV10": [-9.6, -5.1, -2.1], "rev-vdW-DF2": [-8.6, -4.4, -1.5], "optB88-vdW": [-8.5, -4.3, -1.4], "HSE06-D3(BJ)": [-9.4, -5.0, -2.0], "ωB97M-V": [-8.1, -3.9, -1.1], "spread": [1.5, 1.2, 1.0]}}, "log10_reverse_rate_constant_per_second": {"r²SCAN+rVV10": [8.6, 9.3, 9.7], "rev-vdW-DF2": [8.9, 9.5, 10.0], "optB88-vdW": [9.0, 9.6, 10.0], "HSE06-D3(BJ)": [8.1, 8.9, 9.4], "ωB97M-V": [7.4, 8.3, 8.9], "spread": [1.6, 1.3, 1.1]}, "desorption_of_its_by_product": "at once", "log10_chance_that_a_colliding_molecule_reacts_before_it_leaves": {"r²SCAN+rVV10": [-20.4, -17.3, -15.1], "rev-vdW-DF2": [-21.1, -17.8, -15.6], "optB88-vdW": [-17.8, -15.2, -13.3], "HSE06-D3(BJ)": [-20.2, -17.1, -15.0], "ωB97M-V": [-18.1, -15.4, -13.5], "spread": [3.3, 2.6, 2.3]}, "log10_rate_per_site_per_second_if_it_were_the_only_reaction": {"r²SCAN+rVV10": [-16.1, -13.1, -11.0], "rev-vdW-DF2": [-16.8, -13.6, -11.4], "optB88-vdW": [-13.6, -11.0, -9.2], "HSE06-D3(BJ)": [-16.0, -12.9, -10.8], "ωB97M-V": [-13.8, -11.2, -9.4], "spread": [3.2, 2.6, 2.2]}}]}}, "on_the_layer_with_one_molecule_missing": {"the_layer_alone": {"room_above_the_roomiest_site_Å": 3.8, "gap_eV": {"r²SCAN+rVV10": 4.15, "HSE06-D3(BJ)": 5.05}, "band_edges_from_the_vacuum_eV": {"r²SCAN+rVV10": {"highest_filled": -5.59, "lowest_empty": -1.44}, "HSE06-D3(BJ)": {"highest_filled": -6.24, "lowest_empty": -1.19}}, "dipole_e_Å": -0.19}, "binding": {"value": {"quantity": "adsorption energy of the whole precursor, which is negative where it binds", "eV": {"r²SCAN+rVV10": -0.67, "HSE06-D3(BJ)": -0.71, "optB88-vdW": -0.84, "rev-vdW-DF2": -0.58, "ωB97M-V": -0.71}, "agreement": "The slab's 5 methods with dispersion agree on the sign, and span 0.26 eV, or 39% of r²SCAN+rVV10's value."}, "held_by": "hydrogen bonding of its O to the face's H", "shortest_distances_Å": {"its O to the face's H": 2.28}, "height_of_its_Ru_above_the_undisturbed_layer's_highest_heavy_atom_Å": 1.3, "bader_charge_of_the_bound_molecule_e": -0.01}, "reactions": [{"sort": "loss of its CO to the gas", "equation": "Ru(tmm)(CO)₃ → Ru(tmm)(CO)₂* + CO", "outcome": "DFT converged a saddle. On the way in between the inhibitors, the potential found no hump that lay above both its own top of the reaction and a level 1.1 eV under the gas.", "doubts": ["Some of these results are doubtful; see the notes after them."], "values": [{"quantity": "energy of the saddle, from the layer and the gas apart", "eV": {"r²SCAN+rVV10": 1.3, "HSE06-D3(BJ)": 1.26, "optB88-vdW": 1.03, "rev-vdW-DF2": 1.43, "ωB97M-V": 1.05}, "agreement": "The slab's 5 methods with dispersion agree on the sign, and span 0.40 eV, or 31% of r²SCAN+rVV10's value."}, {"quantity": "barrier, from the bound precursor to the saddle", "eV": {"r²SCAN+rVV10": 1.97, "HSE06-D3(BJ)": 1.97, "optB88-vdW": 1.87, "rev-vdW-DF2": 2.02, "ωB97M-V": 1.76}, "agreement": "The slab's 5 methods with dispersion span 0.26 eV, or 13% of r²SCAN+rVV10's value."}, {"quantity": "that top less the same reaction's on the clean face, each from its own reactants apart, in its own cell and at its own best site, which needn't be the same one", "eV": {"r²SCAN+rVV10": 0.38, "HSE06-D3(BJ)": 0.42, "optB88-vdW": 0.32, "rev-vdW-DF2": 0.45, "ωB97M-V": 0.2}, "agreement": "The slab's 5 methods with dispersion agree on the sign, and span 0.25 eV, or 66% of r²SCAN+rVV10's value."}, {"quantity": "reaction energy with all the products on the surface, from the layer and the gas apart", "eV": {"r²SCAN+rVV10": 0.6, "HSE06-D3(BJ)": 0.46, "optB88-vdW": 0.35, "rev-vdW-DF2": 0.73, "ωB97M-V": 0.2}, "agreement": "The slab's 5 methods with dispersion agree on the sign, and span 0.53 eV, or 88% of r²SCAN+rVV10's value."}, {"quantity": "reaction energy with its last product in the gas, from the layer and the gas apart", "eV": {"r²SCAN+rVV10": 0.78, "HSE06-D3(BJ)": 0.66, "optB88-vdW": 0.58, "rev-vdW-DF2": 0.89, "ωB97M-V": 0.39}, "agreement": "The slab's 5 methods with dispersion agree on the sign, and span 0.50 eV, or 64% of r²SCAN+rVV10's value."}], "states": [{"state": "the reaction's top", "energy_eV": 1.3, "lengths_Å": {"Ru121–N94": 3.11, "Ru121–C132": 2.84}, "height_of_its_Ru_above_the_undisturbed_layer's_highest_heavy_atom_Å": 0.0, "bonded_neighbours_Å": {"N94": "H95 1.01, H96 1.01, Si62 1.72", "Ru121": "C136 1.86, C134 1.89, C123 2.06, C125 2.13, C124 2.24, C122 2.31", "C132": "O133 1.13"}, "bader_charges_e": {"N94": -1.6, "Ru121": 0.85, "C132": 1.15}, "gap_eV": {"r²SCAN+rVV10": 2.92, "HSE06-D3(BJ)": 3.82}, "dipole_e_Å": -0.19}, {"state": "the products on the surface", "energy_eV": 0.6, "lengths_Å": {"Ru121–N94": 2.35, "Ru121–C132": 6.22}, "height_of_its_Ru_above_the_undisturbed_layer's_highest_heavy_atom_Å": -0.6, "bonded_neighbours_Å": {"N94": "H96 1.02, H95 1.02, Si62 1.76, Ru121 2.35", "Ru121": "C136 1.87, C134 1.89, C123 2.06, C125 2.17, C122 2.24, C124 2.24, N94 2.35", "C132": "O133 1.13"}, "bader_charges_e": {"N94": -1.55, "Ru121": 0.87, "C132": 1.21}, "gap_eV": {"r²SCAN+rVV10": 3.7, "HSE06-D3(BJ)": 4.55}, "dipole_e_Å": -0.34}, {"state": "the surface without what leaves", "energy_eV": 0.78, "lengths_Å": {"Ru121–N94": 2.36}, "height_of_its_Ru_above_the_undisturbed_layer's_highest_heavy_atom_Å": -0.6, "bonded_neighbours_Å": {"N94": "H96 1.02, H95 1.02, Si62 1.75, Ru121 2.36", "Ru121": "C136 1.87, C134 1.88, C123 2.06, C125 2.17, C122 2.25, C124 2.26, N94 2.36"}, "bader_charges_e": {"N94": -1.55, "Ru121": 0.87}, "gap_eV": {"r²SCAN+rVV10": 3.69, "HSE06-D3(BJ)": 4.54}, "dipole_e_Å": -0.33}], "notes_on_the_results": {"doubts": ["Its saddle wasn't followed down to the reactants and the products."]}}, {"sort": "addition of the face's N–H to its tmm ligand and its Ru", "equation": "N–H* + Ru(tmm)(CO)₃ → N–Ru(CO)₃(tmm·H)*", "outcome": "DFT converged a saddle, which in the learned potential leads from the whole precursor to the products. On the way in between the inhibitors, the potential found no hump that lay above both its own top of the reaction and a level 1.1 eV under the gas.", "values": [{"quantity": "energy of the saddle, from the layer and the gas apart", "eV": {"r²SCAN+rVV10": 1.21, "HSE06-D3(BJ)": 1.31, "optB88-vdW": 1.11, "rev-vdW-DF2": 1.41, "ωB97M-V": 1.33}, "agreement": "The slab's 5 methods with dispersion agree on the sign, and span 0.30 eV, or 25% of r²SCAN+rVV10's value."}, {"quantity": "barrier, from the bound precursor to the saddle", "eV": {"r²SCAN+rVV10": 1.87, "HSE06-D3(BJ)": 2.02, "optB88-vdW": 1.95, "rev-vdW-DF2": 2.0, "ωB97M-V": 2.04}, "agreement": "The slab's 5 methods with dispersion span 0.17 eV, or 9% of r²SCAN+rVV10's value."}, {"quantity": "that top less the same reaction's on the clean face, each from its own reactants apart, in its own cell and at its own best site, which needn't be the same one", "eV": {"r²SCAN+rVV10": 0.83, "HSE06-D3(BJ)": 0.96, "optB88-vdW": 0.97, "rev-vdW-DF2": 1.03, "ωB97M-V": 0.78}, "agreement": "The slab's 5 methods with dispersion agree on the sign, and span 0.25 eV, or 30% of r²SCAN+rVV10's value."}, {"quantity": "reaction energy with all the products on the surface, from the layer and the gas apart", "eV": {"r²SCAN+rVV10": 0.7, "HSE06-D3(BJ)": 0.69, "optB88-vdW": 0.57, "rev-vdW-DF2": 0.93, "ωB97M-V": 0.52}, "agreement": "The slab's 5 methods with dispersion agree on the sign, and span 0.41 eV, or 59% of r²SCAN+rVV10's value."}], "states": [{"state": "the reaction's top", "energy_eV": 1.21, "lengths_Å": {"H96–C122": 1.36, "Ru121–N94": 2.27, "N94–H96": 1.32, "Ru121–C122": 3.26}, "height_of_its_Ru_above_the_undisturbed_layer's_highest_heavy_atom_Å": -0.6, "bonded_neighbours_Å": {"N94": "H95 1.02, H96 1.32, Si62 1.74, Ru121 2.27", "H96": "N94 1.32, C122 1.36", "Ru121": "C136 1.86, C134 1.90, C132 1.93, C125 2.21, C124 2.27, C123 2.39, N94 2.27", "C122": "H126 1.08, H127 1.09, H96 1.36, C123 1.41"}, "bader_charges_e": {"N94": -1.62, "H96": 0.36, "Ru121": 1.0, "C122": -0.2}, "gap_eV": {"r²SCAN+rVV10": 2.71, "HSE06-D3(BJ)": 3.53}, "dipole_e_Å": -0.15}, {"state": "the products on the surface", "energy_eV": 0.7, "lengths_Å": {"H96–C122": 1.08, "Ru121–N94": 2.17, "N94–H96": 2.42, "Ru121–C122": 3.25}, "height_of_its_Ru_above_the_undisturbed_layer's_highest_heavy_atom_Å": -0.6, "bonded_neighbours_Å": {"N94": "H95 1.01, Si62 1.69, Ru121 2.17", "H96": "C122 1.08", "Ru121": "C136 1.88, C134 1.91, C132 1.93, C125 2.24, C123 2.26, C124 2.31, N94 2.17", "C122": "H96 1.08, H126 1.08, H127 1.09, C123 1.48"}, "bader_charges_e": {"N94": -1.7, "H96": 0.03, "Ru121": 1.05, "C122": 0.04}, "gap_eV": {"r²SCAN+rVV10": 2.84, "HSE06-D3(BJ)": 3.89}, "dipole_e_Å": 0.09}]}, {"sort": "an attack at a lone pair of the inhibitor's O", "equation": "[CH₃O₃S]* + Ru(tmm)(CO)₃ → [CH₃O₃S]Ru(tmm)(CO)₂* + CO", "outcome": "DFT converged a saddle. On the way in between the inhibitors, the potential found no hump that lay above both its own top of the reaction and a level 1.1 eV under the gas.", "doubts": ["Some of these results are doubtful; see the notes after them."], "values": [{"quantity": "energy of the saddle, from the layer and the gas apart", "eV": {"r²SCAN+rVV10": 1.27, "HSE06-D3(BJ)": 1.23, "optB88-vdW": 1.04, "rev-vdW-DF2": 1.32, "ωB97M-V": 1.08}, "agreement": "The slab's 5 methods with dispersion agree on the sign, and span 0.28 eV, or 22% of r²SCAN+rVV10's value."}, {"quantity": "barrier, from the bound precursor to the saddle", "eV": {"r²SCAN+rVV10": 1.94, "HSE06-D3(BJ)": 1.94, "optB88-vdW": 1.88, "rev-vdW-DF2": 1.9, "ωB97M-V": 1.79}, "agreement": "The slab's 5 methods with dispersion span 0.15 eV, or 8% of r²SCAN+rVV10's value."}, {"quantity": "reaction energy with all the products on the surface, from the layer and the gas apart", "eV": {"r²SCAN+rVV10": 0.83, "HSE06-D3(BJ)": 0.71, "optB88-vdW": 0.59, "rev-vdW-DF2": 0.9, "ωB97M-V": 0.48}, "agreement": "The slab's 5 methods with dispersion agree on the sign, and span 0.42 eV, or 51% of r²SCAN+rVV10's value."}, {"quantity": "reaction energy with its last product in the gas, from the layer and the gas apart", "eV": {"r²SCAN+rVV10": 1.01, "HSE06-D3(BJ)": 0.91, "optB88-vdW": 0.83, "rev-vdW-DF2": 1.07, "ωB97M-V": 0.67}, "agreement": "The slab's 5 methods with dispersion agree on the sign, and span 0.40 eV, or 40% of r²SCAN+rVV10's value."}], "states": [{"state": "the reaction's top", "energy_eV": 1.27, "lengths_Å": {"Ru121–O109": 2.65, "Ru121–C132": 2.72}, "height_of_its_Ru_above_the_undisturbed_layer's_highest_heavy_atom_Å": 1.5, "bonded_neighbours_Å": {"O109": "S106 1.44", "Ru121": "C134 1.87, C136 1.89, C123 2.07, C125 2.13, C122 2.25, C124 2.32", "C132": "O133 1.13"}, "bader_charges_e": {"O109": -1.4, "Ru121": 0.89, "C132": 1.13}, "gap_eV": {"r²SCAN+rVV10": 3.04, "HSE06-D3(BJ)": 3.93}, "dipole_e_Å": -0.53}, {"state": "the products on the surface", "energy_eV": 0.83, "lengths_Å": {"Ru121–O109": 2.28, "Ru121–C132": 6.96}, "height_of_its_Ru_above_the_undisturbed_layer's_highest_heavy_atom_Å": 1.1, "bonded_neighbours_Å": {"O109": "S106 1.45, Ru121 2.28", "C132": "O133 1.13"}, "bader_charges_e": {"O109": -1.39, "Ru121": 0.91, "C132": 1.21}, "gap_eV": {"r²SCAN+rVV10": 3.83, "HSE06-D3(BJ)": 4.76}, "dipole_e_Å": -0.56}, {"state": "the surface without what leaves", "energy_eV": 1.01, "lengths_Å": {"Ru121–O109": 2.28}, "height_of_its_Ru_above_the_undisturbed_layer's_highest_heavy_atom_Å": 1.1, "bonded_neighbours_Å": {"O109": "S106 1.45, Ru121 2.28"}, "bader_charges_e": {"O109": -1.39, "Ru121": 0.91}, "gap_eV": {"r²SCAN+rVV10": 3.83, "HSE06-D3(BJ)": 4.75}, "dipole_e_Å": -0.57}], "positions_Å": {"the reaction's top": "S106 0.15 1.16 15.97; O109 0.16 2.20 16.97; Ru121 -1.50 3.75 18.34; C122 -1.39 5.19 16.62; C123 -1.55 5.77 17.91; C124 -0.43 5.75 18.79; C125 -2.80 5.43 18.55; H126 -2.25 5.15 15.96; H127 -0.41 5.25 16.14; H128 -0.55 6.08 19.81; H129 0.56 5.82 18.36; H130 -2.96 5.74 19.57; H131 -3.69 5.38 17.93; C132 0.93 3.32 19.48; O133 1.33 3.55 20.51; C134 -2.80 2.67 17.51; O135 -3.70 2.18 16.99; C136 -1.85 3.09 20.08; O137 -2.17 2.79 21.14"}, "notes_on_the_results": {"doubts": ["Its saddle wasn't followed down to the reactants and the products."]}}], "not_searched": ["The clean face's reaction Ru(tmm)(CO)₃ → RuC₇H₆O₃(NH₂)*, with what it took from the face in brackets wasn't searched here."], "rates": {"celsius": [150, 250, 350], "gas_pressure_Pa": 10, "log10_collisions_with_a_site_per_second": [4.2, 4.2, 4.1], "the_whole_molecule": {"vibrations": "estimated", "entropy_of_adsorption_J_per_mol_K_at_250_C_and_1_bar": -184, "desorption": {"log10_prefactor_per_second_at_250_C": 17.6, "arrhenius_activation_energy_eV_at_250_C": {"r²SCAN+rVV10": 0.56, "rev-vdW-DF2": 0.47, "optB88-vdW": 0.73, "HSE06-D3(BJ)": 0.6, "ωB97M-V": 0.6}, "log10_rate_constant_per_second": {"r²SCAN+rVV10": [10.9, 12.2, 13.0], "rev-vdW-DF2": [11.9, 13.0, "at once"], "optB88-vdW": [8.9, 10.5, 11.7], "HSE06-D3(BJ)": [10.4, 11.8, 12.7], "ωB97M-V": [10.4, 11.8, 12.7], "spread": [3.0, 2.5, null]}}, "log10_share_of_sites_taken_if_it_did_not_react": {"r²SCAN+rVV10": [-6.7, -8.0, -8.9], "rev-vdW-DF2": [-7.7, -8.9, -9.6], "optB88-vdW": [-4.6, -6.4, -7.5], "HSE06-D3(BJ)": [-6.2, -7.6, -8.5], "ωB97M-V": [-6.2, -7.6, -8.6], "spread": [3.1, 2.5, 2.1]}}, "reactions": [{"equation": "Ru(tmm)(CO)₃ → Ru(tmm)(CO)₂* + CO", "vibrations": "estimated", "over_its_transition_state_from_the_bound_molecule": {"log10_prefactor_per_second_at_250_C": 12.9, "log10_rate_constant_per_second": {"r²SCAN+rVV10": [-10.2, -5.8, -2.7], "rev-vdW-DF2": [-10.7, -6.2, -3.1], "optB88-vdW": [-9.0, -4.8, -2.0], "HSE06-D3(BJ)": [-10.2, -5.8, -2.8], "ωB97M-V": [-7.7, -3.8, -1.1], "spread": [3.0, 2.4, 2.0]}}, "log10_rate_per_site_per_second_if_it_were_the_only_reaction": {"r²SCAN+rVV10": [-16.8, -13.8, -11.7], "rev-vdW-DF2": [-18.4, -15.1, -12.7], "optB88-vdW": [-13.7, -11.2, -9.5], "HSE06-D3(BJ)": [-16.4, -13.4, -11.3], "ωB97M-V": [-13.9, -11.4, -9.7], "spread": [4.7, 3.9, 3.2]}}, {"equation": "N–H* + Ru(tmm)(CO)₃ → N–Ru(CO)₃(tmm·H)*", "note": "By r²SCAN+rVV10 at 150 °C its product mostly falls back, so its rate rests on the assumed further step, and would be higher if that is quicker.", "vibrations": "estimated", "over_its_transition_state_from_the_bound_molecule": {"log10_prefactor_per_second_at_250_C": 11.7, "log10_rate_constant_per_second": {"r²SCAN+rVV10": [-9.0, -5.1, -2.4], "rev-vdW-DF2": [-10.5, -6.2, -3.3], "optB88-vdW": [-9.9, -5.7, -2.9], "HSE06-D3(BJ)": [-10.7, -6.4, -3.5], "ωB97M-V": [-11.0, -6.6, -3.7], "spread": [2.0, 1.5, 1.3]}}, "log10_rate_per_site_per_second_if_it_were_the_only_reaction": {"r²SCAN+rVV10": [-23.7, -22.0, -20.8], "rev-vdW-DF2": [-26.4, -24.1, -22.6], "optB88-vdW": [-22.2, -20.7, -19.7], "HSE06-D3(BJ)": [-23.6, -21.9, -20.7], "ωB97M-V": [-21.6, -20.3, -19.3], "spread": [4.8, 3.8, 3.3]}}, {"equation": "[CH₃O₃S]* + Ru(tmm)(CO)₃ → [CH₃O₃S]Ru(tmm)(CO)₂* + CO, where the inhibitor's group is in square brackets", "vibrations": "estimated", "over_its_transition_state_from_the_bound_molecule": {"log10_prefactor_per_second_at_250_C": 13.3, "arrhenius_activation_energy_eV_at_250_C": {"r²SCAN+rVV10": 1.91, "rev-vdW-DF2": 1.87, "optB88-vdW": 1.85, "HSE06-D3(BJ)": 1.91, "ωB97M-V": 1.77}, "log10_rate_constant_per_second": {"r²SCAN+rVV10": [-9.4, -5.1, -2.1], "rev-vdW-DF2": [-9.0, -4.8, -1.8], "optB88-vdW": [-8.7, -4.5, -1.7], "HSE06-D3(BJ)": [-9.5, -5.1, -2.2], "ωB97M-V": [-7.7, -3.7, -1.0], "spread": [1.8, 1.4, 1.2]}}, "log10_reverse_rate_constant_per_second": {"r²SCAN+rVV10": [7.1, 8.0, 8.7], "rev-vdW-DF2": [7.3, 8.2, 8.9], "optB88-vdW": [7.0, 8.0, 8.6], "HSE06-D3(BJ)": [6.1, 7.3, 8.1], "ωB97M-V": [5.1, 6.4, 7.4], "spread": [2.2, 1.8, 1.5]}, "desorption_of_its_by_product": "at once", "log10_chance_that_a_colliding_molecule_reacts_before_it_leaves": {"r²SCAN+rVV10": [-20.3, -17.3, -15.2], "rev-vdW-DF2": [-20.9, -17.8, -15.6], "optB88-vdW": [-17.6, -15.1, -13.3], "HSE06-D3(BJ)": [-19.8, -16.9, -14.8], "ωB97M-V": [-18.1, -15.5, -13.7], "spread": [3.3, 2.7, 2.3]}, "log10_rate_per_site_per_second_if_it_were_the_only_reaction": {"r²SCAN+rVV10": [-16.1, -13.1, -11.0], "rev-vdW-DF2": [-16.7, -13.6, -11.4], "optB88-vdW": [-13.4, -10.9, -9.2], "HSE06-D3(BJ)": [-15.6, -12.7, -10.7], "ωB97M-V": [-13.9, -11.3, -9.5], "spread": [3.3, 2.7, 2.2]}}]}}, "run_times": ["annealing of the layer with the learned potential PET-MAD and D3(BJ), 2 runs (120 to 125 atoms): 268 to 301 s each on 16 vCPUs (AMD EPYC).", "search for the precursor's poses on the layer with the learned potential PET-MAD and D3(BJ), 2 runs (137 to 142 atoms): 734 to 746 s each on 16 vCPUs (AMD EPYC).", "search for the precursor's reaction in the layer with the learned potential PET-MAD and D3(BJ), 6 runs (137 to 142 atoms): 2,101 to 2,876 s each on 16 vCPUs (AMD EPYC).", "r²SCAN+rVV10 relaxation of a molecule in the DFT code, with the learned potential PET-MAD choosing the steps, 2 runs (2 to 17 atoms): 14 to 42 s each on 8 vCPUs (AMD EPYC).", "r²SCAN+rVV10 single point of a molecule in the DFT code, with a search for lower electronic states, 2 runs (2 to 17 atoms): 18 to 45 s each on 8 vCPUs (AMD EPYC).", "r²SCAN+rVV10 relaxation, with the learned potential PET-MAD choosing the steps, 18 runs (120 to 142 atoms): 14 to 236 s each on 16 vCPUs (AMD EPYC, Intel Xeon).", "anneals by molecular dynamics, and relaxations with a learned potential, and not DFT, 8 runs (137 to 142 atoms): 125 to 183 s each on one shared H100.", "r²SCAN+rVV10 single point, with a search for lower electronic states, 18 runs (120 to 142 atoms): 44 to 353 s each on 16 vCPUs (AMD EPYC, Intel Xeon).", "r²SCAN+rVV10 held relaxation, with the learned potential PET-MAD choosing the steps (142 atoms): 75 s on 16 vCPUs (AMD EPYC).", "r²SCAN+rVV10 search for a saddle in the DFT code, with the learned potential PET-MAD choosing the steps, 8 runs (137 to 142 atoms): 74 to 1,580 s each on 16 vCPUs (AMD EPYC, Intel Xeon).", "rev-vdW-DF2 single point, with a search for lower electronic states, 2 runs (120 to 125 atoms): 60 to 87 s each on 16 vCPUs (AMD EPYC, Intel Xeon).", "optB88-vdW single point, with a search for lower electronic states, 2 runs (120 to 125 atoms): 48 to 124 s each on 16 vCPUs (AMD EPYC, Intel Xeon).", "HSE06-D3(BJ) single point, with a search for lower electronic states (125 atoms): 14 s on one H100.", "ωB97M-V single point, with a search for lower electronic states, 2 runs (120 to 125 atoms): 27 to 30 s each on one H100.", "rev-vdW-DF2 single point of a molecule in the DFT code, with a search for lower electronic states, 2 runs (2 to 17 atoms): 12 to 36 s each on 8 vCPUs (AMD EPYC).", "optB88-vdW single point of a molecule in the DFT code, with a search for lower electronic states, 2 runs (2 to 17 atoms): 10 to 38 s each on 8 vCPUs (AMD EPYC).", "HSE06-D3(BJ) single point of a molecule in the DFT code, with a search for lower electronic states (17 atoms): 16 s on one H200.", "ωB97M-V single point of a molecule in the DFT code, with a search for lower electronic states (17 atoms): 24 s on one H200.", "HSE06-D3(BJ) single point of a molecule in the DFT code, with a search for lower electronic states (2 atoms): 11 s on 8 vCPUs (AMD EPYC).", "ωB97M-V single point of a molecule in the DFT code, with a search for lower electronic states (2 atoms): 28 s on 8 vCPUs (AMD EPYC).", "rev-vdW-DF2 single points on 7 structures in the DFT code, with a search for lower electronic states (142 atoms): 353 s on 16 vCPUs (AMD EPYC).", "optB88-vdW single points on 7 structures in the DFT code, with a search for lower electronic states (142 atoms): 261 s on 16 vCPUs (AMD EPYC).", "HSE06-D3(BJ) single points on 7 structures in the DFT code, with a search for lower electronic states (142 atoms): 1,095 s on 16 vCPUs (AMD EPYC).", "ωB97M-V single points on 7 structures in the DFT code, with a search for lower electronic states (142 atoms): 281 s on one H100.", "HSE06-D3(BJ) single point, with a search for lower electronic states (120 atoms): 131 s on 16 vCPUs (AMD EPYC).", "rev-vdW-DF2 single points on 9 structures in the DFT code, with a search for lower electronic states (137 atoms): 325 s on 16 vCPUs (AMD EPYC).", "optB88-vdW single points on 9 structures in the DFT code, with a search for lower electronic states (137 atoms): 294 s on 16 vCPUs (AMD EPYC).", "HSE06-D3(BJ) single points on 9 structures in the DFT code, with a search for lower electronic states (137 atoms): 137 s on one H100.", "ωB97M-V single points on 9 structures in the DFT code, with a search for lower electronic states (137 atoms): 4,946 s on 16 vCPUs (AMD EPYC)."]}